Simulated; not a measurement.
{"material": "amorphous SiO₂/largely crystalline HfO₂ with an oxide layer of 50% Dy and 50% Sm", "family": "dipole layers between amorphous silica and largely crystalline hafnia", "design": {"dopant": "Dy", "codopant": "Sm", "share": 50}, "added_cations_1e14_per_cm2": {"Dy": 3.63, "Sm": 3.63}, "method": "Learned potentials made this structure. NEP89 quenched the two films, and PET-MAD relaxed them, and then, with every mass set to 25 u, melted the middle of the stack at 5000 K, held it at 3200 K for 4.5 ps, cooled it to 1400 K in 9 ps and then to 100 K, and relaxed it. r²SCAN in our DFT code at 500 eV (PAW, Γ point, dipole correction) then relaxed it for up to 12 steps, towards 0.12 eV/Å. Atoms tagged 0 stayed where the potentials put them, and those tagged 2 moved as one body. The undoped stacks' and crystalline oxides' values were calculated beforehand in our DFT code, with the same PAW files. A threshold shift is the vacuum step of a blank, which is the same stack with a layer of HfO₂, less this stack's. The learned potential is poor for open 4f shells, so it melted Y in place of Dy, and only the DFT relaxation tells the two apart. There Dy is trivalent, with its 4f electrons held in the core, so their levels are left out of the gap. The learned potential is poor for open 4f shells, so it melted Y in place of Sm, and only the DFT relaxation tells the two apart. There Sm is trivalent, with its 4f electrons held in the core, so their levels are left out of the gap.", "check_against_measurements": "This method missed its check: for six elements, differences between mean shifts were 0.32 V off, where 0.25 was allowed and predicting no change gives 0.44. That supports a large change's direction, and not its size. The other quantities are unchecked. Measured with Dy alone, in other stacks: about −0.25 V from a 1 nm cap, of which an unknown share reached the interface (Van Elshocht et al., Journal of Vacuum Science and Technology B 27, 209, 2009). No measured shift was compared for Sm.", "limits": "There is no silicon channel, gate metal or fixed charge, and the layer was put at the interface by hand. The potentials have no explicit long-range electrostatics. PET-MAD's energies favour large dipoles more than r²SCAN's do, so it probably exaggerates differences between layers. The slab's free faces can set its gap. The melt's height is fixed by an assumed volume for each oxide, which the added thickness mostly repeats.", "note": "This is one small glass. Its step scatters from glass to glass by 0.6 to 1.2 V, depending on the layer, so only the mean of many is a prediction. A state's shares are as our DFT code divides it among the atoms, and another division would give other shares.", "caution": "Some of these results are doubtful; see the notes after them.", "zero_of_the_shifts": "The blank only adds HfO₂ to HfO₂, which should shift nothing, yet its vacuum step lies 0.26 ± 0.05 V from that of the stack with no layer, for an unknown cause. So the zero of these shifts is unsure by about that much, and those from the blank were mostly more negative than the measured ones.", "threshold_shift_of_all_cells_V": {"mean": -0.524, "standard_error": 0.077, "cells": 128, "mean_from_the_stack_with_no_layer": -0.259}, "r2SCAN": {"vacuum_step_hafnia_less_silica_eV": -1.007, "slab_gap_eV": 4.226, "highest_filled_state_shares": {"O": 0.95, "Si": 0.03, "Hf": 0.0, "Sm": 0.01, "Dy": 0.01}, "lowest_empty_state_shares": {"O": 0.43, "Si": 0.01, "Hf": 0.53, "Sm": 0.02, "Dy": 0.01}, "threshold_shift_V": 0.009, "largest_force_left_eV_per_angstrom": 0.078, "dopants": {"Dy": {"effective_coordination_number": 5.27, "oxygen_bond_angstrom": 2.283, "share_of_its_oxygens_on_Si": 0.62, "share_of_its_oxygens_on_Hf": 0.25}, "Sm": {"effective_coordination_number": 5.64, "oxygen_bond_angstrom": 2.327, "share_of_its_oxygens_on_Si": 0.35, "share_of_its_oxygens_on_Hf": 0.65}}, "Si_O_Si_bridges": 40, "oxygens_on_one_Si": 16, "O_O_bonds": 0}, "structure_from_the_learned_potentials": {"cell_angstrom": [10.5, 10.5, 30.0], "elements": "O O Si Si Si Si O Si O O O Si O O O O O O O O Si Si Si Si O O O O O O O Si O O O O O O Si O Si O O O Si Si Si Si O O Si Si Si O O O Si O O O O O O Si Si Si O O O O O O Hf O O O Hf O Hf O O Hf Hf O Hf O O O O Hf O Hf Hf O O O O O O O O O O O O O O O O Hf O O Hf Hf O Hf O O O O Hf Hf Hf O Hf Hf Hf Hf O O O O O O Hf O O O O Hf Hf O O Hf O Sm O O Sm Sm O Dy O Sm O O Dy O Dy Dy O O O O", "tags": "01000011111001110101001001000010001001101101101111101111101100010011000011211122222122212221112211222121211111121222211212121221121122211211212111111111111111111111", "positions_angstrom": [[1.488, 1.186, 7.299], [3.566, 1.428, 10.278], [5.208, 3.607, 6.643], [2.001, 6.512, 8.864], [0.108, 1.765, 7.993], [2.524, 10.424, 7.073], [8.755, 2.79, 11.353], [0.127, 9.731, 16.214], [5.03, 1.916, 12.375], [6.178, 6.363, 14.294], [4.344, 1.479, 14.852], [10.142, 4.735, 8.293], [2.964, 9.984, 8.592], [9.4, 7.991, 10.595], [4.736, 9.665, 10.565], [5.623, 0.487, 16.901], [0.076, 7.246, 5.499], [0.037, 8.101, 15.825], [6.92, 10.474, 6.511], [6.082, 9.609, 12.964], [5.449, 0.636, 6.845], [6.545, 5.991, 6.784], [4.98, 5.292, 14.206], [3.738, 6.014, 6.508], [5.057, 3.62, 8.259], [6.725, 3.946, 10.282], [7.717, 6.801, 6.028], [5.443, 2.107, 6.166], [2.614, 6.814, 5.675], [1.752, 9.341, 6.141], [2.559, 6.749, 10.442], [5.653, 4.68, 9.322], [9.348, 0.839, 7.484], [1.266, 7.563, 7.868], [8.825, 7.789, 13.162], [9.539, 5.99, 7.472], [3.376, 6.123, 8.093], [4.724, 7.565, 11.887], [8.233, 4.219, 10.761], [9.103, 8.836, 6.614], [5.618, 8.869, 11.627], [10.464, 1.603, 9.644], [10.342, 3.314, 7.513], [8.489, 0.08, 10.927], [5.509, 2.148, 13.913], [9.23, 7.217, 6.428], [3.462, 1.661, 11.907], [1.362, 7.113, 15.863], [4.622, 5.282, 10.382], [9.122, 4.458, 9.46], [9.555, 1.407, 11.007], [4.172, 0.146, 9.47], [3.899, 6.321, 11.353], [6.917, 1.395, 14.393], [8.347, 5.578, 11.658], [0.298, 6.272, 12.087], [9.352, 6.901, 11.876], [7.96, 9.428, 8.708], [2.799, 0.432, 12.709], [6.953, 8.396, 10.856], [6.523, 4.466, 6.217], [3.907, 4.44, 6.08], [3.986, 0.092, 6.325], [8.25, 9.091, 10.232], [1.427, 7.761, 6.251], [8.323, 10.082, 7.282], [4.148, 5.34, 15.603], [3.771, 5.541, 12.875], [5.176, 6.732, 6.318], [1.083, 5.178, 8.904], [6.45, 5.825, 8.435], [5.37, 0.556, 8.465], [7.3, 1.719, 20.32], [9.332, 2.756, 16.891], [7.399, 4.294, 22.678], [8.26, 8.096, 19.27], [4.021, 6.886, 20.34], [7.229, 5.474, 18.777], [7.4, 8.075, 24.057], [0.404, 6.828, 22.476], [3.899, 4.3, 22.688], [5.65, 5.411, 22.962], [3.898, 8.078, 24.063], [9.156, 5.864, 20.863], [5.65, 0.167, 22.97], [0.4, 4.299, 22.688], [9.149, 1.529, 24.45], [3.589, 0.518, 18.701], [2.148, 1.534, 24.458], [3.899, 2.83, 24.081], [5.65, 1.531, 24.448], [0.41, 6.424, 20.024], [7.328, 6.78, 20.352], [2.073, 2.872, 20.423], [2.15, 9.226, 24.494], [2.149, 3.979, 24.501], [7.019, 2.892, 18.397], [1.004, 5.728, 15.055], [9.146, 3.974, 24.499], [0.402, 9.553, 22.678], [3.892, 1.581, 22.495], [2.188, 5.935, 20.757], [2.148, 6.784, 24.441], [5.597, 5.529, 20.844], [7.398, 1.576, 22.492], [9.088, 2.94, 20.01], [0.45, 8.432, 19.531], [1.56, 10.004, 16.951], [1.709, 2.668, 15.975], [5.577, 4.219, 19.138], [5.721, 8.031, 20.296], [3.887, 6.829, 22.477], [9.276, 9.757, 19.218], [0.401, 8.076, 24.062], [5.652, 9.222, 24.489], [2.15, 0.172, 22.975], [7.4, 9.549, 22.671], [0.023, 5.02, 18.701], [4.098, 3.031, 18.549], [3.898, 9.553, 22.678], [1.965, 9.803, 19.03], [0.399, 2.829, 24.082], [3.787, 1.819, 20.343], [9.151, 6.779, 24.43], [0.33, 2.008, 20.479], [9.149, 5.41, 22.962], [2.149, 5.416, 22.966], [3.825, 6.832, 16.899], [2.232, 0.267, 20.858], [5.652, 3.976, 24.5], [5.623, 2.93, 20.661], [5.596, 0.434, 20.731], [5.648, 6.782, 24.428], [0.401, 1.581, 22.495], [7.399, 2.827, 24.078], [5.18, 8.27, 16.88], [9.081, 0.432, 20.894], [9.148, 9.22, 24.488], [4.348, 5.826, 18.622], [8.759, 4.236, 18.202], [9.151, 0.166, 22.971], [2.457, 2.918, 12.331], [7.398, 6.823, 22.474], [0.154, 3.946, 15.828], [10.29, 0.067, 14.872], [5.455, 9.644, 18.749], [3.372, 8.349, 19.125], [5.574, 3.777, 14.085], [7.71, 1.162, 16.738], [1.503, 4.844, 12.998], [7.54, 9.211, 15.265], [5.387, 9.681, 15.138], [2.752, 7.769, 15.335], [3.549, 1.816, 16.858], [1.816, 6.718, 17.382], [0.386, 0.668, 19.04], [8.083, 7.035, 15.127], [10.224, 0.939, 12.378], [8.384, 10.147, 13.459], [1.288, 1.467, 13.832], [9.365, 10.033, 17.204], [0.085, 3.458, 13.969], [7.512, 0.305, 18.847], [8.972, 5.282, 16.368]]}, "structure_after_r2SCAN": {"cell_angstrom": [10.5, 10.5, 30.0], "elements": "O O Si Si Si Si O Si O O O Si O O O O O O O O Si Si Si Si O O O O O O O Si O O O O O O Si O Si O O O Si Si Si Si O O Si Si Si O O O Si O O O O O O Si Si Si O O O O O O Hf O O O Hf O Hf O O Hf Hf O Hf O O O O Hf O Hf Hf O O O O O O O O O O O O O O O O Hf O O Hf Hf O Hf O O O O Hf Hf Hf O Hf Hf Hf Hf O O O O O O Hf O O O O Hf Hf O O Hf O Sm O O Sm Sm O Dy O Sm O O Dy O Dy Dy O O O O", "tags": "01000011111001110101001001000010001001101101101111101111101100010011000011211122222122212221112211222121211111121222211212121221121122211211212111111111111111111111", "positions_angstrom": [[1.488, 1.186, 7.299], [3.507, 1.408, 10.24], [5.208, 3.607, 6.643], [2.001, 6.512, 8.864], [0.108, 1.765, 7.993], [2.524, 10.424, 7.073], [8.714, 2.753, 11.316], [-0.069, 9.694, 16.119], [4.963, 1.931, 12.258], [6.032, 6.39, 14.244], [4.295, 1.521, 14.715], [10.142, 4.735, 8.293], [2.964, 9.984, 8.592], [9.317, 7.964, 10.561], [4.689, 9.634, 10.543], [5.407, 0.416, 16.748], [0.076, 7.246, 5.499], [-0.16, 8.083, 15.673], [6.92, 10.474, 6.511], [6.012, 9.622, 12.909], [5.449, 0.636, 6.845], [6.545, 5.991, 6.784], [4.897, 5.262, 14.12], [3.738, 6.014, 6.508], [5.057, 3.62, 8.259], [6.716, 3.918, 10.257], [7.717, 6.801, 6.028], [5.443, 2.107, 6.166], [2.614, 6.814, 5.675], [1.752, 9.341, 6.141], [2.533, 6.735, 10.443], [5.653, 4.68, 9.322], [9.348, 0.839, 7.484], [1.266, 7.563, 7.868], [8.691, 7.787, 13.115], [9.539, 5.99, 7.472], [3.376, 6.123, 8.093], [4.663, 7.559, 11.904], [8.214, 4.198, 10.752], [9.103, 8.836, 6.614], [5.563, 8.844, 11.6], [10.443, 1.584, 9.634], [10.342, 3.314, 7.513], [8.396, 0.069, 10.902], [5.464, 2.164, 13.783], [9.23, 7.217, 6.428], [3.389, 1.61, 11.866], [1.143, 7.074, 15.736], [4.63, 5.311, 10.362], [9.142, 4.478, 9.485], [9.497, 1.369, 10.964], [4.172, 0.146, 9.47], [3.873, 6.314, 11.334], [6.878, 1.423, 14.217], [8.277, 5.547, 11.668], [0.217, 6.326, 12.011], [9.25, 6.898, 11.849], [7.96, 9.428, 8.708], [2.764, 0.378, 12.693], [6.886, 8.366, 10.823], [6.523, 4.466, 6.217], [3.907, 4.44, 6.08], [3.986, 0.092, 6.325], [8.188, 9.073, 10.222], [1.427, 7.761, 6.251], [8.323, 10.082, 7.282], [4.004, 5.241, 15.483], [3.736, 5.494, 12.81], [5.176, 6.732, 6.318], [1.083, 5.178, 8.904], [6.45, 5.825, 8.435], [5.37, 0.556, 8.465], [7.062, 1.734, 20.204], [9.14, 2.754, 16.797], [7.113, 4.287, 22.562], [7.864, 8.152, 19.172], [3.729, 6.824, 20.217], [6.976, 5.484, 18.643], [7.114, 8.068, 23.94], [0.118, 6.821, 22.359], [3.614, 4.292, 22.571], [5.364, 5.403, 22.845], [3.612, 8.07, 23.946], [8.864, 5.869, 20.75], [5.364, 0.159, 22.853], [0.114, 4.291, 22.571], [8.863, 1.522, 24.333], [3.355, 0.476, 18.623], [1.863, 1.526, 24.341], [3.613, 2.822, 23.964], [5.364, 1.524, 24.331], [0.133, 6.415, 19.952], [7.036, 6.752, 20.243], [1.815, 2.841, 20.299], [1.864, 9.219, 24.377], [1.864, 3.971, 24.384], [6.783, 2.899, 18.281], [0.75, 5.672, 14.983], [8.86, 3.967, 24.382], [0.116, 9.545, 22.561], [3.606, 1.573, 22.378], [1.903, 5.893, 20.66], [1.862, 6.776, 24.324], [5.322, 5.481, 20.718], [7.112, 1.569, 22.376], [8.85, 2.93, 19.894], [0.171, 8.409, 19.445], [1.375, 9.989, 16.821], [1.466, 2.645, 15.775], [5.337, 4.197, 19.012], [5.409, 7.961, 20.278], [3.602, 6.821, 22.36], [9.022, 9.727, 19.142], [0.116, 8.069, 23.946], [5.366, 9.215, 24.372], [1.864, 0.165, 22.858], [7.114, 9.542, 22.554], [-0.25, 5.059, 18.596], [3.846, 3.012, 18.46], [3.612, 9.546, 22.561], [1.724, 9.776, 18.931], [0.113, 2.822, 23.965], [3.541, 1.803, 20.234], [8.865, 6.772, 24.313], [0.084, 1.964, 20.356], [8.864, 5.402, 22.845], [1.863, 5.409, 22.85], [3.605, 6.76, 16.74], [1.938, 0.248, 20.744], [5.367, 3.968, 24.383], [5.375, 2.917, 20.545], [5.348, 0.43, 20.631], [5.362, 6.774, 24.311], [0.115, 1.574, 22.378], [7.114, 2.82, 23.961], [4.931, 8.197, 16.701], [8.832, 0.425, 20.79], [8.862, 9.212, 24.371], [4.093, 5.794, 18.479], [8.514, 4.24, 18.077], [8.865, 0.159, 22.854], [2.352, 2.831, 12.267], [7.112, 6.815, 22.357], [-0.118, 3.892, 15.654], [10.061, 0.09, 14.825], [5.273, 9.573, 18.664], [3.096, 8.304, 19.036], [5.57, 3.79, 13.966], [7.569, 1.073, 16.547], [1.415, 4.818, 12.91], [7.356, 9.252, 15.208], [5.185, 9.632, 15.016], [2.53, 7.658, 15.135], [3.325, 1.775, 16.724], [1.604, 6.733, 17.257], [0.13, 0.632, 18.907], [7.917, 7.066, 15.073], [10.167, 0.856, 12.31], [8.252, 10.162, 13.384], [1.164, 1.421, 13.751], [9.183, 9.898, 17.136], [-0.124, 3.39, 13.802], [7.309, 0.333, 18.741], [8.725, 5.265, 16.237]]}, "notes_on_the_results": {"known_limit": "Where our DFT code holds a lanthanide's 4f shell in the core, it uses pslibrary's PAW files with an added f projector. That projector was set by agreement with VASP, so a repeat in VASP isn't wholly independent. "}, "run_times": ["melt and quench of 2 cells with the learned potential PET-MAD, 64 runs (164 atoms): 3,714 to 6,602 s each on 4 vCPUs (AMD EPYC).", "r²SCAN relaxation in our DFT code, 128 runs (164 atoms): 125 to 1,239 s each on 16 vCPUs (AMD EPYC, Intel Xeon).", "HSE06 single point in our DFT code, 4 runs (164 atoms): 522 to 854 s each on 16 vCPUs (AMD EPYC, Intel Xeon)."]}